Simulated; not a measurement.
{"property": "adsorption energy", "adsorbate": "AlMe2Cl", "adsorbate_name": "chlorodimethylaluminium", "adsorbate_formula": "C2H6AlCl", "surface": "bare wurtzite ZnO(10-10)", "series": ["Adsorption of the methylaluminium chlorides on bare wurtzite ZnO(10-10), changing the number of Cl", "Adsorption of compounds of Al on bare wurtzite ZnO(10-10), changing the ligands", "Adsorption of AlMe2Cl on the bare nonpolar faces of hexagonal semiconductors, changing the compound", "Adsorption of AlMe2Cl on bare oxides, changing the oxide", "Adsorption of AlMe2Cl on wurtzite ZnO(10-10), changing how the surface is ended"], "definition": "The energy of the slab with one adsorbate, less those of the relaxed clean slab and the free adsorbate, so that a negative one means binding. It has no zero-point, thermal or spin–orbit term.", "method": "Plane-wave PAW DFT, with a dipole correction and Gaussian smearing of 0.01 eV, extrapolated to none. r²SCAN+rVV10 relaxed the slabs at a cutoff of 570 eV with the Γ point. rev-vdW-DF2, RPBE-D3, HSE06-D3 and ωB97M-V are self-consistent single points on those structures, at 510 eV (570 for ωB97M-V). D3 is the dftd3 library's, with zero damping for RPBE and Becke–Johnson damping for HSE06. The free adsorbate is in a box, at Γ, relaxed from a conformer that the learned potential OrbMol chose. The DFT code's cutoffs are the middle of a smooth edge, and its single points have its search for lower electronic states. The slab's runs have no spin, and that with the adsorbate was tested for a magnetic state.", "slab": "The slab was cut from the bulk crystal, with 4 bilayers, of which the lowest 2 are held. Its back is bare and relaxed. Its cell has 64 Zn and 64 O, and one adsorbate on one side, which is 0.75 per nm².", "search": "The learned potential PET-MAD with D3 and another learned potential proposed poses from 240 starts and 48 further moves. DFT took a few steps in 13 trials, and went on to relax 6. The search was for the whole molecule, and didn't look for its reactions, whose products may lie much lower. Starts were put in contact, so a barrier may lie between the gas and a structure here.", "known_errors": "Against 25 measured energies of small molecules on bare MgO, TiO₂ and ZnO, r²SCAN+rVV10 passed our check. It missed them by 0.12 eV on average (20% of their mean), always binding too strongly, and changes between like cases by 0.08 eV (23%). The other methods' errors in the energies were 9% in rev-vdW-DF2, 17% in RPBE-D3, 24% in HSE06-D3 and 19% in ωB97M-V. None of those adsorbates had Al or Cl, so this case counts as unchecked. In 76 adsorptions of molecules on silicon and, less often, its oxide and nitride, mostly weak ones, the mean differences from our values corrected to CCSD(T) were 8% (0.05 eV) for r²SCAN+rVV10, 10% for rev-vdW-DF2, 12% for ωB97M-V, 15% for RPBE-D3 and 17% for HSE06-D3. In 70 random cases, two searches that were at least as thorough as this one differed by over 0.05 eV in five (by up to 1.2 eV, or about 50%), and in a sixth only one of them found a minimum with the molecule whole. So a lower structure is missed in a few per cent or more. In 25 cases, 1.3 to 2 times the area moved the energy by 0.02 eV on average (1%), and 0.19 at most. In 27 cases on nine crystalline faces, a slab half as thick again moved it by 0.01 eV on average (1%) and 0.08 at most, but on rutile TiO₂(110) the thickness moved it by up to 0.3 eV (12%).", "notes": ["The energies count from a single molecule, but its vapour can be largely dimers or larger clusters, from which it would bind less strongly."], "adsorption_energy_eV": {"r²SCAN+rVV10": -2.87, "rev-vdW-DF2": -2.48, "RPBE-D3": -2.67, "HSE06-D3": -2.99, "ωB97M-V": -2.92}, "agreement": "The 5 functionals agree on the sign. They span 0.51 eV, or 18% of r²SCAN+rVV10's value.", "the_same_from_half_of_[AlMe2Cl]2_eV": {"r²SCAN+rVV10": -2.15, "rev-vdW-DF2": -1.83, "RPBE-D3": -2.1, "HSE06-D3": -2.28, "ωB97M-V": -2.24}, "lower_product_from_another_start": {"about": "So in r²SCAN+rVV10 the whole adsorbate is at best metastable. The barrier to this wasn't calculated and may be high, and other products may lie lower.", "binding": "It is split into CH3AlCl (bonded to the surface's O and Zn) and CH3 (bonded to the surface's Zn). Within the adsorbate 1 Al–C bond opened.", "energy_from_the_same_zero_eV": {"r²SCAN+rVV10": -3.26, "rev-vdW-DF2": -2.96, "RPBE-D3": -3.25, "HSE06-D3": -3.25, "ωB97M-V": -3.3}}, "log10_of_the_desorption_rate_per_s": {"about": "Only an estimate, which takes the binding energy for the barrier. Its prefactor of 1e16 per second is assumed, and could be off by two or three powers of ten. Each 0.1 eV of error in the energy is about another, and r²SCAN+rVV10 mostly binds too strongly, so the true rate is probably higher, and may lie outside the range. A reaction may come first.", "150 °C": {"r²SCAN+rVV10": -18, "range_over_the_functionals": [-20, -14]}, "300 °C": {"r²SCAN+rVV10": -9, "range_over_the_functionals": [-10, -6]}}, "in_r²SCAN+rVV10": {"geometry": {"about": "A bond here is a distance within 0.4 Å of the sum of two covalent radii, or 0.3 Å with H.", "binding": "Its Al is bonded to 1 O of the surface; its Cl is bonded to 1 Zn of the surface.", "bonds_to_the_surface": {"adsorbate Al (which had bonds to 2 C and 1 Cl) to surface O (which had bonds to 3 Zn)": {"ang": [1.81], "bond_index_ICOBI": [0.59]}, "adsorbate Cl (which had bonds to 1 Al) to surface Zn (which had bonds to 3 O)": {"ang": [2.33], "bond_index_ICOBI": [0.24]}}, "height_of_its_lowest_Al_over_the_outermost_O_ang": 1.76, "its_most_changed_bonds_free_and_adsorbed_ang": {"Al–Cl": [[2.112, 2.322]], "Al–C": [[1.937, 1.967], [1.937, 1.966]]}, "angles_free_and_adsorbed_deg": {"at its bonded Al": [[116.4, 116.5, 127.1], [113.1, 113.2, 113.5]]}, "largest_move_in_the_slab_but_for_H_ang": {"Zn": 0.38}, "shortest_distance_to_its_periodic_images_ang": 6.33}, "parts_of_the_energy_eV": {"straining_the_slab": 0.53, "straining_the_adsorbate": 0.73, "between_its_periodic_images_without_the_slab": -0.01, "joining_the_two_in_those_shapes": -4.12}, "rVV10's_term_within_the_whole_eV": -0.4, "bader_charges_e": {"net_on_the_adsorbate's_atoms": 0.13, "at_its_closest_bonds_before_and_after": {"adsorbate Al (which had bonds to 2 C and 1 Cl)": [2.36, 2.43], "surface O (which had bonds to 3 Zn)": [-1.24, -1.46], "adsorbate Cl (which had bonds to 1 Al)": [-0.85, -0.75], "surface Zn (which had bonds to 3 O)": [1.25, 1.28]}}, "dipole_of_the_free_adsorbate_debye": 2.09, "shift_of_the_vacuum_level_on_adsorption_eV": 0.24, "other_relaxed_structures": [{"binding": "Its Al is bonded to 1 O of the surface; its Cl is bonded to 1 Zn of the surface.", "closest_bonds": ["adsorbate Al (which had bonds to 2 C and 1 Cl) to surface O (which had bonds to 3 Zn), 1.83 Å", "adsorbate Cl (which had bonds to 1 Al) to surface Zn (which had bonds to 3 O), 2.34 Å"], "energy_from_the_same_zero_eV": -2.82}], "structure": {"about": "In Å, from the slab's nearest atom, with z along the outward normal.", "cell_ang": [[12.903, 0.0, 0.0], [0.0, 10.392, 0.0], [0.0, 0.0, 30.0]], "adsorbate": ["Al 0.01 0.46 1.75", "C -1.64 1.40 2.29", "H -2.56 0.96 1.89", "H -1.59 2.45 1.98", "H -1.73 1.43 3.38", "C 1.64 1.43 2.27", "H 1.75 1.45 3.36", "H 1.57 2.49 1.97", "H 2.56 1.01 1.85", "Cl 0.02 -1.78 2.35"], "nearest_atoms_of_the_slab": ["O 0.00 0.00 0.00", "O 3.22 -0.15 -0.05", "Zn 0.00 -2.02 0.03", "O -3.22 -0.15 -0.05", "Zn 0.00 3.28 -0.31", "Zn 3.21 3.27 -0.28", "Zn -3.21 3.28 -0.28", "Zn 1.67 0.51 -0.92", "O 1.61 2.47 -0.98", "O -1.61 2.47 -0.97", "Zn -1.67 0.51 -0.91", "Zn 4.84 0.49 -0.82", "Zn -4.84 0.49 -0.82", "O 0.00 5.09 0.01", "O 3.22 5.10 0.00", "O -3.22 5.10 0.00", "O 1.55 -2.69 -0.92", "O -1.55 -2.69 -0.91", "Zn -3.22 -1.97 -0.34", "Zn 3.22 -1.97 -0.34", "O 4.82 2.46 -0.94"]}}, "orbital_levels_from_the_vacuum_eV": {"about": "A thin slab's edges differ from a thick crystal's, and may be those of either face. An empty level within 1.2 eV of the vacuum is left out.", "r²SCAN+rVV10": {"clean_slab_over_the_whole_zone": {"highest_filled": -5.9, "lowest_empty": -4.64}, "free_adsorbate": {"highest_filled": -6.88}, "with_the_adsorbate_on_the_mesh": {"highest_filled": -6.15, "lowest_empty": -4.85, "shares_of_those_on_the_adsorbate": [0.0, 0.01]}}, "HSE06": {"clean_slab_over_the_whole_zone": {"highest_filled": -6.7, "lowest_empty": -4.16}, "free_adsorbate": {"highest_filled": -7.51}, "with_the_adsorbate_on_the_mesh": {"highest_filled": -7.01, "lowest_empty": -4.42, "shares_of_those_on_the_adsorbate": [0.01, 0.01]}}}, "runs_below": "They are those on the slab with its adsorbate, and any that ran out of memory. The references' had like inputs, and are left out with their warnings. The first steps were stopped after six on purpose, which the DFT code can call a failure.", "run_times": ["relaxations with a learned potential, and not DFT (138 atoms): 35 s on one shared H100.", "search for poses with the learned potential PET-MAD-S 1.6.0 and D3 (138 atoms): 1,283 s on 16 vCPUs (AMD EPYC).", "r²SCAN+rVV10 first steps from several poses in the DFT code, 4 runs (138 atoms): 276 to 437 s each on 8 vCPUs (AMD EPYC).", "r²SCAN+rVV10 relaxation, 5 runs (138 atoms): 50 to 709 s each on 8 vCPUs (AMD EPYC, Intel Xeon).", "run in the DFT code that needed more memory, 2 runs: 62 to 127 s each on 8 vCPUs (AMD EPYC).", "r²SCAN+rVV10 single point (138 atoms): 123 s on 16 vCPUs (AMD EPYC).", "r²SCAN+rVV10 single point, 2 runs (138 atoms): 186 to 215 s each on 8 vCPUs (AMD EPYC, Intel Xeon).", "rev-vdW-DF2 and RPBE single points, 2 runs (138 atoms): 61 to 96 s each on 8 vCPUs (AMD EPYC).", "HSE06 single point, 2 runs (138 atoms): 14 to 19 s each on one H200.", "ωB97M-V single point, 2 runs (138 atoms): 21 to 22 s each on one H200."]}